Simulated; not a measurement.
{"formula": "Sr5Zn2Bi5", "space_group": "C2/m", "property": "relaxed structure and formation energy", "method": {"name": "r²SCAN+rVV10", "program": "our DFT code"}, "notes": ["The values with spin–orbit coupling rest on a further run, with no atom moved. All the others leave it out. In our tests on six compounds, our DFT code and VASP differed by 0.01 eV per atom on average in the coupling's effect on the formation energy.", "The hull is built from a list of measured and predicted phases of these elements, in the same method. Most of those were relaxed by a learned potential and then loosely by DFT, which in a few left the potential's cell as it was.", "Without spin–orbit coupling, which lowers free atoms of Tl, Pb, Bi and Po, the cohesive energy is too high.", "The states at the Fermi level are averaged over about 0.1 eV.", "A label such as Sr1 counts that element's sites, in the structure's order.", "The formation energy is relative to fcc Sr (ferromagnetic in r²SCAN+rVV10, unlike the real metal; the moments lower that metal by about 8 meV per Sr atom), hcp Zn and rhombohedral Bi.", "Our list of phases has no other structure of this formula, so none was compared."], "values": {"formation_energy_eV_per_atom": -0.797, "energy_above_hull_meV_per_atom": 90, "cohesive_energy_eV_per_atom": 2.95, "band_gap_eV": 0.0, "states_at_fermi_level_per_eV_per_atom": 0.28, "unenhanced_sommerfeld_coefficient_mJ_per_K2_per_mol_of_atoms": 0.65, "density_g_per_cm3": 6.81, "volume_Å3_per_atom": 32.81, "magnetic_order": "none", "formation_energy_with_spin_orbit_eV_per_atom": -0.78, "band_gap_with_spin_orbit_eV": 0.0, "states_at_fermi_level_with_spin_orbit_per_eV_per_atom": 0.29, "dimensions_of_bonding": 3, "is_polar": false, "nearest_neighbours_Å": {"Zn–Bi": 2.71, "Bi–Bi": 3.24, "Sr–Zn": 3.3, "Sr–Bi": 3.39}, "neighbours": {"Sr1": "4 Zn at 3.30 Å and 6 Bi (4 at 3.53 and 2 at 3.58 Å)", "Sr2": "7 Bi at 3.42 to 3.64 Å, 3 Zn (2 at 3.59 and 1 at 3.92 Å) and 1 Sr at 3.75 Å", "Sr3": "7 Bi (1 at 3.39, 4 at 3.50 and 2 at 4.00 Å), 1 Zn at 3.42 Å and 1 Sr at 3.75 Å", "Zn": "3 Bi (1 at 2.71 and 2 at 2.76 Å) and 6 Sr at 3.30 to 3.92 Å", "Bi1": "2 Bi at 3.24 Å and 8 Sr (4 at 3.47 and 4 at 4.00 Å)", "Bi2": "2 Zn at 2.76 Å (113° apart), 1 Bi at 3.24 Å and 6 Sr at 3.42 to 3.58 Å", "Bi3": "1 Zn at 2.71 Å and 7 Sr at 3.39 to 3.64 Å"}, "lowest_mixture_of_other_formulas": [{"formula": "Sr2ZnBi2", "space_group": "Ibam", "share_of_atoms": 0.833, "formation_energy_eV_per_atom": -0.861, "structure_is_by_analogy": true}, {"formula": "Sr11Bi10", "space_group": "I4/mmm", "share_of_atoms": 0.135, "formation_energy_eV_per_atom": -1.06, "structure_is_from": "the Materials Project"}, {"formula": "Sr2Bi3", "space_group": "Pnna", "share_of_atoms": 0.032, "formation_energy_eV_per_atom": -0.855, "structure_is_from": "the Materials Project"}], "energy_above_that_mixture_meV_per_atom": 90}, "structure": {"cell": {"a": 16.94, "b": 4.6, "c": 13.025, "beta": 129.13}, "sites": [["Sr", "2a", 0, 0, 0], ["Sr", "4i", 0.3121, 0, 0.4076], ["Sr", "4i", 0.3772, 0, 0.1808], ["Zn", "4i", 0.3975, 0, 0.7663], ["Bi", "2c", 0, 0, 0.5], ["Bi", "4i", 0.0771, 0, 0.3267], ["Bi", "4i", 0.2993, 0, 0.8685]], "relaxed_in": "r²SCAN+rVV10", "before_relaxation": {"source": "a calculated one from the Alexandria database", "space_group": "C2/m", "cell": {"a": 17.189, "b": 4.697, "c": 13.269, "beta": 129.93}, "sites": [["Sr", "2a", 0, 0, 0], ["Sr", "4i", 0.3105, 0, 0.4064], ["Sr", "4i", 0.3763, 0, 0.1799], ["Zn", "4i", 0.4027, 0, 0.7712], ["Bi", "2c", 0, 0, 0.5], ["Bi", "4i", 0.0757, 0, 0.3274], ["Bi", "4i", 0.2986, 0, 0.8676]]}}, "notes_on_the_results": {"notes": ["DFT reaches this structure both by itself and after a learned potential has taken the relaxation's first steps. No distortion of lower symmetry was looked for, except any that an order of spins or orbitals brings, so the crystal may be unstable against one.", "No moments survive from a start with parallel spins. The first, coarse run had moments, which died in the relaxation."], "on_the_method": {"known_error": "On compounds with a large volume per atom in our tests, it missed measured formation enthalpies by 0.06 eV per atom and volumes by 1.7% on average. Its competing phases and elements may have used any of our builds. Put on one zero, their energies agreed within 0.13 meV per atom in nine of ten, but about one magnetic run in fifty ended in another state."}}, "run_times": {"relaxation_and_ground_state": ["The learned potential PET-MAD, first guess at the structure, which DFT may not use (12 atoms): 11 s on 4 vCPUs (Intel Xeon).", "Our DFT code, r²SCAN+rVV10 single point, 2 runs (12 atoms, 24 k-points, spin-polarised): 17 to 19 s each on 4 vCPUs (AMD EPYC).", "Our DFT code, r²SCAN+rVV10 single point, 3 runs (12 atoms): from 8 s (108 k-points, light settings) to 16 s (240 k-points) on 16 vCPUs, summing to 36 s.", "Our DFT code, r²SCAN+rVV10 relaxation, 2 runs (12 atoms): 8 s (40 k-points, 4 steps) and 36 s (108 k-points, spin-polarised, 7 steps) on 16 vCPUs (AMD EPYC).", "Our DFT code, r²SCAN+rVV10 single point with band energies (12 atoms, 120 k-points, bands at 168 k-points): 16 s on 16 vCPUs (AMD EPYC).", "Our DFT code, r²SCAN+rVV10 single point with density of states (12 atoms, 60 k-points, 480-point k-mesh for the density of states): 26 s on 16 vCPUs (Intel Xeon).", "Our DFT code, r²SCAN+rVV10+SOC single point with density of states (12 atoms, 60 k-points, 480-point k-mesh for the density of states): 57 s on 16 vCPUs (AMD EPYC).", "Together these used 51 vCPU-minutes."]}}